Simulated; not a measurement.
{"formula": "Tl2HgBe2F8", "space_group": "R-3m", "property": "refractive index and optical absorption", "method": {"name": "r²SCAN+rVV10 by independent particles, moved to HSE06's gap, without excitons, local fields, phonons or spin–orbit coupling", "program": "dft", "known_error": "In our tests on 54 crystals with direct gaps over 1.2 eV, it missed the refractive index measured below the gap by 3% on average, while Abbe numbers were about a quarter too high, and absorption near the edge was often only half the measured."}, "notes": ["Local fields would lower the index and the absorption most for light polarised perpendicular to its layers. In our tests on four layered semiconductors, that index less the one within the layers was 0.2 to 0.6 too high, so a large birefringence may be half the real one, and a small one many times too small or of the wrong sign. If p, d or f levels of Tl and Hg form a band edge, spin–orbit coupling mixes them, which can brighten a weak or forbidden transition, though not one that parity forbids.", "The onsets share the error of HSE06's gap. In our tests on 150 semiconductors to which it gave 1 to 4 eV, HSE06 missed the measured gap by 0.3 eV on average, and was up to about 1 eV too narrow in ionic ones.", "In our tests on five halides of Tl or Pb, HSE06's gap with the coupling was 0.4 to 1.0 eV narrower than the measured one.", "The remaining notes are on the crystal's structure and ground state.", "Without spin–orbit coupling, the gap in r²SCAN+rVV10 of a halide of Tl or Pb is typically about 10% too narrow."], "structure": {"cell": {"a": 5.323, "c": 21.931}, "sites": [["Tl", "6c", 0, 0, 0.2064], ["Hg", "3a", 0, 0, 0], ["Be", "6c", 0, 0, 0.3876], ["F", "6c", 0, 0, 0.3185], ["F", "18h", 0.1585, 0.8415, 0.588]], "relaxed_in": "r²SCAN+rVV10", "starting_structure": "a calculated one, made by putting other elements into a structure from the Materials Project or the Crystallography Open Database and relaxing it with the learned potential PET-OMat"}, "values": {"refractive_index_at_long_wavelengths": 1.76, "electronic_permittivity": 3.1, "refractive_index_at_589_nm": 1.8, "refractive_index_at_589_nm_by_polarisation": {"across c": 1.8, "along c": 1.79}, "birefringence_at_long_wavelengths": 0.005, "birefringence_at_589_nm": 0.009, "abbe_number": 29, "onset_of_direct_absorption_at_1_per_μm_eV": 3.94, "onset_above_band_gap_eV": 0.07, "onset_of_direct_absorption_at_10_per_μm_eV": 5.06, "direct_absorption_at_589_nm_per_μm": 0, "efficiency_of_an_ideal_solar_cell_0.5_μm_thick_by_direct_absorption_percent": 0.1}, "ground_state": {"method": "r²SCAN+rVV10", "program": "dft", "energy_above_hull_meV_per_atom": 2, "magnetic_order": "none"}, "notes_on_the_results": {"notes": ["Every transition is moved up by 0.75 eV, which makes the least direct gap 3.93 eV, as in HSE06. The band gap in HSE06 is 3.87 eV, and without phonons nothing is absorbed between the two.", "The transition across r²SCAN+rVV10's least direct gap, at Γ, is weak: its Kane energy 2|p|²/m is 0.20 eV, as a mean over polarisations (0.00 across c and 0.60 along c). The first transition at that point whose mean Kane energy is 1 eV or more lies 2.36 eV higher.", "The polarisations' onsets lie close together: their spread, from where one reaches 1 per μm to where all do, is 0.06 eV.", "Up to 11 eV, the mean ε₂, smoothed by 0.1 eV, has 5 peaks, of which the lowest in energy and the most prominent are 0.38 at 4.1 eV, 1.2 at 5.1 eV, 5.3 at 6.8 eV and 4.8 at 8.0 eV."]}, "run_times": {"this_property": ["HSE06 single point with band energies (13 atoms, 36 k-points, bands at 3 k-points): 10 s on 16 vCPUs (AMD EPYC).", "r²SCAN+rVV10 single point with independent-particle optics (13 atoms, 108 k-points, 93 bands, k·p interpolation between the k-points): 50 s on 4 vCPUs (Intel Xeon).", "r²SCAN+rVV10 single point with independent-particle optics (13 atoms, 108 k-points, 1 k-point for the optics, 21 empty bands): 24 s on 4 vCPUs (Intel Xeon).", "Together these used 7.6 vCPU-minutes."]}}